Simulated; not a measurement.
{"formula": "CaRhSi3", "space_group": "I4mm", "property": "Bader charges", "method": {"name": "r²SCAN, with Bader's analysis of the density", "program": "our DFT code", "known_error": "In our tests on over 100 crystals, our DFT code's and VASP's mean charges of an element differed by 0.01 e in the median, and by about 0.3 e at most, in perchlorates, where our DFT code's match a calculation with all the electrons."}, "notes": ["Sites are numbered by element in the order of the structure's list, and are given only where an element's atoms differ by 0.05 e or more.", "A Bader charge is not an oxidation state: in a salt it's usually smaller, and in an alloy it also counts how the atoms share the space.", "Our own script averages the atoms' charges, and gives any maximum of the density on a bond between two like atoms of a non-metal or metalloid to those atoms.", "Electrons between the atoms, as in an electride, count as an atom's unless the density has a maximum there."], "structure": {"cell": {"a": 4.145, "c": 9.964}, "sites": [["Ca", "2a", 0, 0, 0], ["Rh", "2a", 0, 0, 0.3533], ["Si", "2a", 0, 0, 0.5911], ["Si", "4b", 0, 0.5, 0.2407]], "relaxed_in": "r²SCAN", "starting_structure": "a calculated one, made by putting other elements into a structure from the Materials Project or the Crystallography Open Database and relaxing it with the learned potential PET-OMat"}, "values": {"mean_charges_e": {"Ca": 1.39, "Rh": -1.59, "Si": 0.07}, "charges_of_unlike_sites_e": {"Si1": -0.34, "Si2": 0.27}, "mean_basin_volumes_Å3": {"Ca": 13.0, "Rh": 22.7, "Si": 16.7}}, "ground_state": {"method": "r²SCAN", "program": "our DFT code", "energy_above_hull_meV_per_atom": 12, "magnetic_order": "none"}, "run_times": {"this_property": ["Our DFT code, r²SCAN single point with Bader charges (5 atoms, 1,125 k-points): 17 s on 4 vCPUs (AMD EPYC)."]}}